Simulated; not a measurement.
{"material": "amorphous Al₀.₇Mg₀.₃O₁.₃₅ on monolayer WSe₂", "family": "amorphous insulators on monolayer channels", "design": {"channel": "WSe2", "host": "Al", "guest": "Mg", "share": 0.3, "nitrogen": 0}, "what": "one periodic stack of amorphous Al₀.₇Mg₀.₃O₁.₃₅ and monolayer WSe₂, with two interfaces", "formula": "Al44Mg19W12H8O89Se24", "method": "A stack is periodic, with one perfect trigonal prismatic sheet of 12 formula units between the two faces of a film of the insulator. The film was melted and quenched alone by the learned potential PET-MAD, with every mass set to 25 u, and four hydrogens on each face, which extra anions balance (two H₂O in an oxide). Restraints kept it within 21 Å, the anions apart, and each hydrogen on an anion near its face. That potential, with D3's dispersion, laid the sheet on the film and set the stack's height. Then r²SCAN+rVV10 relaxed its atoms for up to about eight steps at Γ, and r²SCAN at one other k-point lined up the sheet and the film's middle by the potentials at their atoms. The insulator's edges are medians over 6 cells of the glass alone, which PET-MAD quenched and r²SCAN relaxed. They are from PBE0 with 1/ε∞ of exact exchange, in one snapshot of PET-MAD's zero-point and 300 K vibrations. The sheet is cut from the 2H crystal, as r²SCAN+rVV10 relaxes that. Its edges are the free sheet's in HSE06, each moved as spin–orbit coupling moves r²SCAN's. The code is our DFT code, but for the crystal, the spin–orbit shifts and the glass's ε∞, which are VASP's.", "check_against_measurements": {"summary": "This method failed its check, against 20 barriers for holes by photoemission on MoS₂ and WS₂ of one or more layers. A change of insulator was 1.31 eV off (root mean square), where 0.5 was allowed and predicting no change gives 1.28. The values were 1.0 eV off, and the worst, one each of TiO₂ and ZnO, 2.5 eV. Three changes of channel on silica were 0.95 eV off, against 0.57. Six conduction edges by internal photoemission were from 0.4 eV too low to 1.4 eV too high. These figures are from before hydrogen was tethered to the anions in the melt. The channel's gap, which the barrier for electrons subtracts, is unchecked, as are the density, the permittivity and the bonds.", "properties": {}}, "caveats": ["The barriers rest on the dipoles of the film's faces, which the potential and the assumed amount of hydrogen set, and the standard errors leave that out. The potential feels no long-range field, and nothing keeps a film unpolarised. So a stack's barriers are for the film's middle, between faces whose own can differ by 2 eV. An insulator that is grown on a sheet may meet it quite differently, and its screening of the sheet's gap isn't included.", "A stack has a gap if r²SCAN gives it over 0.3 eV at its one k-point. The others are averaged in, and the mean is unsound if they are the majority.", "By our own rule, a cell is partly crystallised if its cations' strongest Bragg peak is over half a perfect crystal's. Glassy ones have 0.15 to 0.4 of it, and some lie between.", "The hybrid's gaps of these glasses can miss those of real films by about 2 eV either way. Silica's is 9.9 eV against a measured 8.9 (Afanas'ev and Stesmans, 2000).", "The quick quench leaves defects in some films, such as molecules of water, or silicon with under four anions."], "this_stack": {"electron_barrier_ev": 1.442, "hole_barrier_ev": 3.752, "r2scan_gap_at_one_k_point_ev": 2.279}, "mean_of_all_stacks": {"electron_barrier_ev": 1.828, "hole_barrier_ev": 3.365, "percent_with_a_gap": 100.0}, "partly_crystallised": false, "strongest_bragg_peak_of_the_cations": 0.185, "closest_pair_across_without_hydrogen": {"atoms": "Se–O", "angstrom": 2.99}, "hydrogens_on_no_anion": 0, "oxygens_with_two_or_more_hydrogens": 0, "quench_ps": 15.0, "structure_from_learned_potential": {"lattice_angstrom": [[11.424, 0.0, 0.0], [-5.712, 9.894, 0.0], [0.0, 0.0, 26.886]], "sites_fractional": [["W", 0.1701, 0.6654, 0.0728], ["Se", 0.8374, 0.332, 0.0109], ["Se", 0.8373, 0.3328, 0.1349], ["W", 0.3372, 0.9995, 0.0728], ["Se", 0.0036, 0.6652, 0.011], ["Se", 0.0039, 0.6665, 0.1342], ["W", 0.17, 0.1655, 0.0723], ["Se", 0.8372, 0.8325, 0.0102], ["Se", 0.8355, 0.832, 0.1337], ["W", 0.3363, 0.4986, 0.0724], ["Se", 0.0038, 0.1663, 0.0106], ["Se", 0.0035, 0.1649, 0.1342], ["W", 0.504, 0.833, 0.0723], ["Se", 0.1697, 0.499, 0.0108], ["Se", 0.1711, 0.4993, 0.1346], ["W", 0.5028, 0.331, 0.0723], ["Se", 0.1704, 0.9984, 0.0106], ["Se", 0.1699, 0.9991, 0.1341], ["W", 0.6702, 0.6661, 0.0717], ["Se", 0.3367, 0.3321, 0.0105], ["Se", 0.3366, 0.3319, 0.134], ["W", 0.8369, 0.9992, 0.0721], ["Se", 0.5028, 0.6654, 0.0104], ["Se", 0.5032, 0.6661, 0.1335], ["W", 0.6705, 0.166, 0.0729], ["Se", 0.3369, 0.8325, 0.0113], ["Se", 0.3373, 0.8326, 0.1345], ["W", 0.838, 0.4988, 0.0726], ["Se", 0.5038, 0.165, 0.0108], ["Se", 0.5032, 0.1657, 0.1347], ["W", 0.0031, 0.8324, 0.0722], ["Se", 0.6706, 0.4982, 0.0106], ["Se", 0.6709, 0.4985, 0.133], ["W", 0.0036, 0.3323, 0.0729], ["Se", 0.6706, 1.0, 0.0106], ["Se", 0.6699, 0.9983, 0.1341], ["O", 0.1512, 0.7548, 0.9104], ["Mg", 0.7531, 0.924, 0.646], ["O", 0.0853, 0.155, 0.5697], ["O", 0.073, 0.5542, 0.3909], ["O", 0.0494, 0.9941, 0.3348], ["O", 0.5668, 0.8526, 0.6882], ["O", 0.5644, 0.4021, 0.4952], ["O", 0.8018, 0.7639, 0.3129], ["O", 0.2526, 0.0495, 0.2637], ["O", 0.1278, 0.9134, 0.676], ["Mg", 0.7847, 0.1367, 0.7574], ["O", 0.8934, 0.3135, 0.5999], ["Al", 0.8711, 0.9021, 0.7588], ["O", 0.4898, 0.9025, 0.7871], ["O", 0.5374, 0.9984, 0.3901], ["O", 0.2025, 0.4495, 0.7361], ["Al", 0.1801, 0.5271, 0.622], ["O", 0.3252, 0.503, 0.3554], ["Al", 0.3757, 0.1693, 0.3028], ["Al", 0.5899, 0.4615, 0.273], ["O", 0.5548, 0.5003, 0.3316], ["Al", 0.4675, 0.4815, 0.4753], ["Al", 0.4672, 0.1071, 0.4092], ["Al", 0.7149, 0.9959, 0.5021], ["Al", 0.1079, 0.9241, 0.2889], ["O", 0.5498, 0.2885, 0.3939], ["O", 0.3215, 0.1091, 0.7422], ["O", 0.0765, 0.9187, 0.521], ["O", 0.4509, 0.5413, 0.6791], ["O", 0.3198, 0.1942, 0.5119], ["Al", 0.7305, 0.098, 0.301], ["Al", 0.4393, 0.718, 0.4852], ["Al", 0.0108, 0.7433, 0.5387], ["Mg", 0.1959, 0.457, 0.4214], ["Mg", 0.189, 0.0886, 0.3889], ["O", 0.8097, 0.2759, 0.3201], ["Al", 0.8955, 0.9599, 0.4498], ["Al", 0.108, 0.3026, 0.7006], ["Mg", 0.9608, 0.2163, 0.4285], ["O", 0.5066, 0.6686, 0.7679], ["O", 0.4205, 0.4129, 0.7722], ["Al", 0.885, 0.6858, 0.2881], ["O", 0.5869, 0.863, 0.4657], ["O", 0.5635, 0.771, 0.369], ["O", 0.5519, 0.3336, 0.7038], ["Al", 0.9842, 0.9859, 0.5532], ["Al", 0.8496, 0.2663, 0.6602], ["O", 0.976, 0.6212, 0.7378], ["O", 0.769, 0.5192, 0.2767], ["O", 0.7994, 0.7355, 0.7818], ["O", 0.1357, 0.7557, 0.5826], ["Mg", 0.4338, 0.0466, 0.7821], ["Mg", 0.1899, 0.244, 0.4862], ["O", 0.3348, 0.6485, 0.4336], ["O", 0.111, 0.3159, 0.2535], ["O", 0.4599, 0.5937, 0.514], ["O", 0.2826, 0.7643, 0.719], ["O", 0.7225, 0.0915, 0.6453], ["Al", 0.9203, 0.5537, 0.6777], ["Mg", 0.6136, 0.5753, 0.7791], ["O", 0.8222, 0.146, 0.2433], ["Al", 0.9589, 0.3879, 0.3593], ["Mg", 0.695, 0.3662, 0.3344], ["Al", 0.4388, 0.9402, 0.333], ["O", 0.0403, 0.9995, 0.7694], ["O", 0.5982, 0.2609, 0.5662], ["O", 0.6453, 0.7421, 0.6167], ["O", 0.0407, 0.4962, 0.3015], ["Al", 0.4194, 0.4161, 0.3744], ["Al", 0.1269, 0.6501, 0.3345], ["O", 0.268, 0.8957, 0.8146], ["O", 0.3533, 0.2561, 0.6199], ["O", 0.375, 0.0514, 0.3473], ["O", 0.6099, 0.9782, 0.5556], ["Al", 0.6514, 0.4377, 0.4295], ["Al", 0.6487, 0.9298, 0.3997], ["Al", 0.4908, 0.6926, 0.6477], ["O", 0.9079, 0.8705, 0.6015], ["O", 0.3118, 0.759, 0.3376], ["O", 0.7193, 0.48, 0.7777], ["O", 0.1398, 0.5116, 0.5592], ["O", 0.0576, 0.7529, 0.3148], ["O", 0.8045, 0.1826, 0.5115], ["O", 0.3396, 0.6771, 0.6266], ["Al", 0.7521, 0.264, 0.4688], ["O", 0.2971, 0.0317, 0.4371], ["O", 0.7977, 0.0423, 0.4373], ["O", 0.8022, 0.3797, 0.6869], ["O", 0.8616, 0.3202, 0.4186], ["Al", 0.7007, 0.4546, 0.5439], ["O", 0.5164, 0.5121, 0.2289], ["Al", 0.1513, 0.7488, 0.8469], ["Mg", 0.1303, 0.5814, 0.7379], ["O", 0.1446, 0.1722, 0.6862], ["Al", 0.3781, 0.5187, 0.7392], ["O", 0.834, 0.6461, 0.5456], ["Al", 0.4335, 0.2775, 0.7518], ["O", 0.7815, 0.0076, 0.342], ["O", 0.8302, 0.8396, 0.4044], ["O", 0.5707, 0.1658, 0.4683], ["Al", 0.179, 0.6668, 0.5363], ["Mg", 0.1904, 0.3378, 0.3184], ["O", 0.7871, 0.2901, 0.7864], ["Al", 0.2473, 0.0195, 0.4991], ["O", 0.3766, 0.0274, 0.5409], ["Al", 0.5807, 0.8408, 0.7568], ["O", 0.8676, 0.6615, 0.6503], ["Mg", 0.4212, 0.1378, 0.6084], ["O", 0.9688, 0.675, 0.8389], ["O", 0.5282, 0.2401, 0.7976], ["Al", 0.959, 0.8389, 0.6602], ["O", 0.8474, 0.9502, 0.5141], ["O", 0.3529, 0.7749, 0.5264], ["Al", 0.8726, 0.6318, 0.782], ["O", 0.7898, 0.4236, 0.4931], ["O", 0.4318, 0.973, 0.63], ["Mg", 0.9415, 0.5393, 0.4408], ["O", 0.3045, 0.2532, 0.3425], ["O", 0.328, 0.3703, 0.4372], ["Mg", 0.9523, 0.3392, 0.2584], ["O", 0.7959, 0.5152, 0.3932], ["Mg", 0.6707, 0.6718, 0.3681], ["Al", 0.1564, 0.0412, 0.7221], ["O", 0.0592, 0.3105, 0.3697], ["Al", 0.3168, 0.792, 0.7813], ["Al", 0.4876, 0.2173, 0.5129], ["O", 0.536, 0.2884, 0.2829], ["O", 0.0632, 0.0888, 0.4422], ["Mg", 0.2256, 0.7963, 0.6546], ["O", 0.9356, 0.2362, 0.7085], ["O", 0.1639, 0.3685, 0.6384], ["Al", 0.1929, 0.2319, 0.6217], ["Al", 0.4389, 0.9207, 0.5635], ["Mg", 0.5073, 0.4166, 0.6485], ["Al", 0.6835, 0.3251, 0.7403], ["O", 0.9781, 0.8234, 0.2414], ["Al", 0.3896, 0.6743, 0.371], ["O", 0.8616, 0.8902, 0.6933], ["Al", 0.5616, 0.0074, 0.6754], ["Al", 0.8731, 0.9184, 0.3438], ["O", 0.6051, 0.1211, 0.726], ["O", 0.6378, 0.5005, 0.5966], ["Mg", 0.7149, 0.1737, 0.5754], ["O", 0.7518, 0.9558, 0.77], ["O", 0.0882, 0.3365, 0.4784], ["O", 0.5604, 0.0019, 0.2884], ["O", 0.0753, 0.5617, 0.6619], ["O", 0.0631, 0.6684, 0.493], ["Al", 0.7546, 0.6759, 0.6], ["O", 0.1898, 0.6427, 0.8097], ["Mg", 0.9999, 0.3269, 0.541], ["O", 0.5722, 0.5391, 0.4221], ["H", 0.1023, 0.245, 0.232], ["H", 0.5542, 0.5295, 0.1962], ["H", 0.7782, 0.0922, 0.2145], ["H", 0.0134, 0.8091, 0.2108], ["H", 0.8537, 0.3651, 0.8052], ["H", 0.2335, 0.809, 0.9285], ["H", 0.5849, 0.3034, 0.8224], ["H", 0.9334, 0.6994, 0.8671]]}, "structure_after_r2scan": {"lattice_angstrom": [[11.424, 0.0, 0.0], [-5.712, 9.894, 0.0], [0.0, 0.0, 26.886]], "sites_fractional": [["W", 0.1718, 0.6619, 0.0741], ["Se", 0.8385, 0.3283, 0.0123], ["Se", 0.8396, 0.3295, 0.1367], ["W", 0.3389, 0.9956, 0.0745], ["Se", 0.0042, 0.661, 0.0123], ["Se", 0.0052, 0.6616, 0.1363], ["W", 0.1725, 0.1618, 0.0737], ["Se", 0.8385, 0.8282, 0.0115], ["Se", 0.8367, 0.8283, 0.1356], ["W", 0.338, 0.4944, 0.0742], ["Se", 0.0058, 0.1625, 0.0118], ["Se", 0.0057, 0.1611, 0.1356], ["W", 0.505, 0.8286, 0.0738], ["Se", 0.1718, 0.4956, 0.0119], ["Se", 0.1722, 0.4956, 0.1364], ["W", 0.5052, 0.3285, 0.0745], ["Se", 0.1721, 0.9946, 0.0119], ["Se", 0.1722, 0.9958, 0.1361], ["W", 0.6715, 0.6611, 0.0737], ["Se", 0.3391, 0.3287, 0.0119], ["Se", 0.338, 0.3279, 0.1365], ["W", 0.8383, 0.9952, 0.0735], ["Se", 0.5044, 0.6613, 0.0118], ["Se", 0.5051, 0.6624, 0.1355], ["W", 0.6718, 0.1622, 0.0746], ["Se", 0.3386, 0.829, 0.0124], ["Se", 0.3387, 0.8285, 0.1365], ["W", 0.8384, 0.495, 0.0742], ["Se", 0.5055, 0.1621, 0.0124], ["Se", 0.5051, 0.1622, 0.1371], ["W", 0.0048, 0.8284, 0.074], ["Se", 0.6719, 0.4943, 0.0119], ["Se", 0.6728, 0.4957, 0.136], ["W", 0.0059, 0.329, 0.0742], ["Se", 0.6715, 0.9961, 0.0119], ["Se", 0.6714, 0.9943, 0.1358], ["O", 0.1496, 0.7541, 0.9113], ["Mg", 0.7494, 0.9246, 0.6461], ["O", 0.0781, 0.1487, 0.5732], ["O", 0.0762, 0.5583, 0.3886], ["O", 0.0529, 0.9961, 0.3336], ["O", 0.5647, 0.8532, 0.6884], ["O", 0.5527, 0.3979, 0.4967], ["O", 0.8065, 0.7656, 0.3124], ["O", 0.257, 0.0537, 0.2625], ["O", 0.1258, 0.9125, 0.6758], ["Mg", 0.7836, 0.1366, 0.7574], ["O", 0.8921, 0.3144, 0.5989], ["Al", 0.8682, 0.9008, 0.7574], ["O", 0.4864, 0.9018, 0.7874], ["O", 0.5401, 0.9984, 0.3892], ["O", 0.1998, 0.4493, 0.737], ["Al", 0.1781, 0.5259, 0.6221], ["O", 0.3309, 0.5061, 0.3535], ["Al", 0.3801, 0.1718, 0.3018], ["Al", 0.5941, 0.4628, 0.2711], ["O", 0.5606, 0.5021, 0.3302], ["Al", 0.4679, 0.4839, 0.4742], ["Al", 0.47, 0.1072, 0.4087], ["Al", 0.7155, 0.0001, 0.5009], ["Al", 0.112, 0.9277, 0.2872], ["O", 0.5614, 0.2896, 0.3944], ["O", 0.3189, 0.1066, 0.7429], ["O", 0.0724, 0.915, 0.5194], ["O", 0.4497, 0.5424, 0.68], ["O", 0.3124, 0.1893, 0.5114], ["Al", 0.7348, 0.1012, 0.3006], ["Al", 0.4401, 0.7214, 0.4838], ["Al", 0.0058, 0.7396, 0.5387], ["Mg", 0.199, 0.46, 0.4201], ["Mg", 0.192, 0.0887, 0.3878], ["O", 0.8138, 0.2793, 0.3189], ["Al", 0.8981, 0.9635, 0.4495], ["Al", 0.1064, 0.3029, 0.7014], ["Mg", 0.9621, 0.2195, 0.4269], ["O", 0.5035, 0.6683, 0.7687], ["O", 0.4179, 0.4118, 0.772], ["Al", 0.8893, 0.6885, 0.2863], ["O", 0.5888, 0.8655, 0.4649], ["O", 0.5696, 0.7699, 0.3689], ["O", 0.5483, 0.3314, 0.7041], ["Al", 0.9824, 0.9832, 0.5531], ["Al", 0.8486, 0.2664, 0.6594], ["O", 0.973, 0.6189, 0.7379], ["O", 0.7728, 0.5226, 0.2743], ["O", 0.795, 0.733, 0.779], ["O", 0.133, 0.7541, 0.582], ["Mg", 0.43, 0.0455, 0.7837], ["Mg", 0.1926, 0.2467, 0.483], ["O", 0.3374, 0.6515, 0.4318], ["O", 0.1169, 0.3174, 0.2532], ["O", 0.4597, 0.5966, 0.5123], ["O", 0.279, 0.7629, 0.7197], ["O", 0.7206, 0.0923, 0.6447], ["Al", 0.9176, 0.5518, 0.6777], ["Mg", 0.6105, 0.573, 0.7774], ["O", 0.8284, 0.1477, 0.2437], ["Al", 0.9634, 0.392, 0.3572], ["Mg", 0.6985, 0.3716, 0.3338], ["Al", 0.4427, 0.9427, 0.3318], ["O", 0.0368, 0.9947, 0.7695], ["O", 0.5966, 0.262, 0.5649], ["O", 0.6438, 0.7425, 0.6172], ["O", 0.0457, 0.4992, 0.2993], ["Al", 0.4255, 0.4207, 0.3732], ["Al", 0.1322, 0.6536, 0.3321], ["O", 0.2652, 0.895, 0.8158], ["O", 0.3507, 0.2547, 0.6203], ["O", 0.3798, 0.0543, 0.3464], ["O", 0.6105, 0.9816, 0.5544], ["Al", 0.6604, 0.44, 0.4307], ["Al", 0.6522, 0.9299, 0.3987], ["Al", 0.4886, 0.6925, 0.6479], ["O", 0.9066, 0.8617, 0.5994], ["O", 0.3174, 0.7611, 0.3359], ["O", 0.7169, 0.478, 0.7774], ["O", 0.1395, 0.5118, 0.5591], ["O", 0.0631, 0.7565, 0.3125], ["O", 0.804, 0.189, 0.5098], ["O", 0.3367, 0.6769, 0.6271], ["Al", 0.7483, 0.2647, 0.4656], ["O", 0.2984, 0.0323, 0.4362], ["O", 0.7998, 0.0455, 0.4366], ["O", 0.7993, 0.3777, 0.6866], ["O", 0.8641, 0.3251, 0.417], ["Al", 0.6904, 0.4527, 0.5431], ["O", 0.5192, 0.5056, 0.2242], ["Al", 0.1468, 0.748, 0.8477], ["Mg", 0.1268, 0.5801, 0.7389], ["O", 0.1454, 0.1737, 0.688], ["Al", 0.3752, 0.5185, 0.74], ["O", 0.8289, 0.6387, 0.5454], ["Al", 0.4298, 0.2755, 0.7522], ["O", 0.785, 0.0096, 0.3416], ["O", 0.8344, 0.8433, 0.4041], ["O", 0.5671, 0.1608, 0.4688], ["Al", 0.1779, 0.6667, 0.5359], ["Mg", 0.195, 0.3388, 0.3181], ["O", 0.7845, 0.2887, 0.7863], ["Al", 0.2435, 0.0161, 0.498], ["O", 0.3731, 0.0262, 0.5407], ["Al", 0.5774, 0.8402, 0.757], ["O", 0.8631, 0.6586, 0.651], ["Mg", 0.4177, 0.1366, 0.6077], ["O", 0.9651, 0.6781, 0.8386], ["O", 0.5241, 0.2388, 0.7985], ["Al", 0.9573, 0.837, 0.6593], ["O", 0.8491, 0.9554, 0.5136], ["O", 0.3519, 0.7759, 0.5253], ["Al", 0.8693, 0.6306, 0.7814], ["O", 0.773, 0.426, 0.4851], ["O", 0.4321, 0.9732, 0.6293], ["Mg", 0.9434, 0.5459, 0.4371], ["O", 0.311, 0.2557, 0.3422], ["O", 0.3298, 0.3745, 0.4352], ["Mg", 0.9579, 0.3411, 0.2566], ["O", 0.7981, 0.527, 0.3901], ["Mg", 0.6822, 0.6693, 0.3689], ["Al", 0.1539, 0.0389, 0.7225], ["O", 0.0633, 0.3148, 0.3687], ["Al", 0.3128, 0.7914, 0.782], ["Al", 0.4821, 0.2149, 0.512], ["O", 0.5393, 0.2906, 0.2813], ["O", 0.0654, 0.0911, 0.4405], ["Mg", 0.2251, 0.7936, 0.6543], ["O", 0.9335, 0.2357, 0.7079], ["O", 0.1629, 0.3682, 0.6391], ["Al", 0.1903, 0.2301, 0.6231], ["Al", 0.4389, 0.922, 0.5624], ["Mg", 0.5037, 0.4156, 0.6491], ["Al", 0.6805, 0.3228, 0.7401], ["O", 0.9806, 0.8293, 0.2408], ["Al", 0.3955, 0.6769, 0.3696], ["O", 0.8626, 0.8935, 0.6916], ["Al", 0.5604, 0.0085, 0.6753], ["Al", 0.8764, 0.9202, 0.3431], ["O", 0.6042, 0.1218, 0.7258], ["O", 0.6316, 0.4994, 0.5967], ["Mg", 0.7141, 0.1762, 0.5742], ["O", 0.7492, 0.9546, 0.7693], ["O", 0.0893, 0.3376, 0.4774], ["O", 0.5652, 0.0043, 0.2876], ["O", 0.0727, 0.5598, 0.6618], ["O", 0.0584, 0.6635, 0.493], ["Al", 0.7513, 0.6734, 0.6], ["O", 0.1853, 0.6427, 0.8103], ["Mg", 0.0002, 0.3279, 0.5401], ["O", 0.5758, 0.5373, 0.4219], ["H", 0.1093, 0.2451, 0.2327], ["H", 0.5124, 0.5853, 0.2296], ["H", 0.7929, 0.0882, 0.2156], ["H", 0.0106, 0.8216, 0.2081], ["H", 0.8414, 0.3604, 0.8084], ["H", 0.2338, 0.8114, 0.9278], ["H", 0.5808, 0.3026, 0.8232], ["H", 0.9281, 0.703, 0.8662]]}, "definitions": "The barrier for holes is the channel's valence edge less the insulator's, and that for electrons is the insulator's conduction edge less the channel's. By our own rule, the glass's valence edge passes over one filled level for every 20 anions, which in oxides usually puts it 0.2 to 0.7 eV under the highest, and with nitrogen can put it further. Its conduction edge passes over up to as many empty levels that are spread over fewer than ten atoms.", "run_times": ["r²SCAN and HSE06 on the channel in our DFT code, 2 runs (3 to 12 atoms): 24 to 45 s each on 16 vCPUs (AMD EPYC, Intel Xeon).", "melt, quench and vibrations of the glass with PET-MAD, 6 runs (127 atoms): 1,155 to 2,069 s each on 4 vCPUs (AMD EPYC, Intel Xeon).", "r²SCAN relaxation of the glass in our DFT code, 6 runs (127 atoms): 81 to 301 s each on 16 vCPUs (AMD EPYC, Intel Xeon).", "levels of the glass in our DFT code, once with HSE06 and twice with dielectric-dependent PBE0, 6 runs (127 atoms): 262 to 543 s each on 16 vCPUs (Intel Xeon).", "melt and quench of the film with PET-MAD, 16 runs (160 atoms): 1,743 to 3,403 s each on 4 vCPUs (AMD EPYC, Intel Xeon).", "relaxation of the sheet on the film with PET-MAD and D3, 16 runs (196 atoms): 512 to 1,258 s each on 4 vCPUs (AMD EPYC).", "r²SCAN+rVV10 relaxation of the stack in our DFT code, 16 runs (196 atoms): 67 to 188 s each on 16 vCPUs (AMD EPYC, Intel Xeon)."]}